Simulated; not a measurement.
{"formula": "In3GaP4", "space_group": "P-43m", "property": "band gap under pressure", "method": {"name": "r²SCAN, from cells of slightly less and more volume with the shape and atoms relaxed, at 0 K", "program": "dft", "known_error": "In our tests of r²SCAN on nine mostly stiff crystals without moments, the gap's dE/d ln V was on average 1.0 eV from the measured one and its dE/dP 7 meV per GPa, though a soft crystal's error per GPa can be many times that."}, "notes": ["The remaining notes are on the crystal's structure and ground state.", "The gap in r²SCAN is typically 20 to 30% too narrow, by our tests."], "values": {"gap_slope_with_pressure_meV_per_GPa": 85.7, "gap_slope_with_log_volume_eV": -6.2, "least_direct_gap_slope_with_log_volume_eV": -6.2, "hydrostatic_bulk_modulus_GPa": 72.3}, "structure": {"cell": {"a": 5.792}, "sites": [["In", "3c", 0, 0.5, 0.5], ["Ga", "1a", 0, 0, 0], ["P", "4e", 0.2388, 0.2388, 0.2388]], "relaxed_in": "r²SCAN", "starting_structure": "a calculated one from the Alexandria database"}, "ground_state": {"method": "r²SCAN", "program": "dft", "energy_above_hull_meV_per_atom": 19, "band_gap_eV": 1.22, "magnetic_order": "none"}, "notes_on_the_results": {"notes": ["With 2% less and more volume (steps of 0.02 in ln V), and the shape and atoms relaxed, the pressure changes by +1.51 and −1.38 GPa, which is a bulk modulus of 72.3 GPa.", "The r²SCAN gap changes by +124 meV when squeezed and by −124 meV when stretched, so dE/d ln V is −6.20 eV and dE/dP is 85.7 meV per GPa.", "The gap stays direct, so the least direct gap has nearly the same slope."]}, "run_times": {"this_property": ["r²SCAN relaxation in a fixed cell, 3 runs (8 atoms, 256 k-points): from 13 s (2 steps) to 17 s (3 steps) on 4 vCPUs (AMD EPYC), summing to 43 s.", "r²SCAN single point with band energies, 3 runs (8 atoms, 54 k-points, bands at 26 k-points): 10 s each on 4 vCPUs (AMD EPYC), summing to 30 s.", "Together these used 4.9 vCPU-minutes."]}}